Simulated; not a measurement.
{"formula": "AcTcO4F2", "space_group": "P1", "property": "band gap", "method": {"name": "HSE06, without phonons or spin–orbit coupling, but for the values that name the coupling", "program": "dft"}, "notes": ["The change that spin–orbit coupling makes to the gap is from HSE06 made self-consistent with it.", "Coordinates of k are in the reciprocal axes of the conventional cell."], "values": {"band_gap_eV": 4.9, "gap_type": "direct", "valence_top_at": "Γ", "conduction_bottom_at": "Γ", "least_direct_gap_eV": 4.9, "band_gap_with_spin_orbit_eV": 4.86, "gap_type_with_spin_orbit": "indirect", "least_direct_gap_with_spin_orbit_eV": 4.9}, "structure": {"cell": {"a": 4.712, "b": 4.741, "c": 6.737, "alpha": 73.74, "beta": 85.46, "gamma": 73.84}, "sites": [["Ac", "1a", 0, 0, 0], ["Tc", "1a", 0.4488, 0.3254, 0.493], ["O", "1a", 0.194, 0.6573, 0.377], ["O", "1a", 0.2642, 0.0647, 0.6231], ["O", "1a", 0.6595, 0.3813, 0.6667], ["O", "1a", 0.6745, 0.1895, 0.3095], ["F", "1a", 0.1082, 0.4865, 0.9605], ["F", "1a", 0.534, 0.8706, 0.0252]], "relaxed_in": "r²SCAN", "starting_structure": "a calculated one from the Alexandria database"}, "ground_state": {"method": "r²SCAN", "program": "dft", "energy_above_hull_meV_per_atom": 19, "band_gap_eV": 3.85, "band_gap_with_spin_orbit_eV": 3.73, "magnetic_order": "none"}, "notes_on_the_results": {"notes": ["The valence bands are as high at a point near k = (0.17, 0.17, 0.27), to within 0.01 eV."], "on_the_method": {"known_error": "In our tests on 35 oxides of early transition metals to which it gave over 4 eV, HSE06's gap was always wider than the measured one, mostly an edge of absorption, by 1.0 eV on average."}}, "run_times": {"this_property": ["HSE06 single point with band energies (8 atoms, 48 k-points, bands at 6 k-points): 32 s on 16 vCPUs (Intel Xeon).", "HSE06 single point with band energies (8 atoms, 32 k-points, bands at 3 k-points): 3.6 min on 16 vCPUs (Intel Xeon).", "HSE06+SOC single point with band energies (8 atoms, 32 k-points, bands at 3 k-points): 20 min on 32 vCPUs (Intel Xeon).", "Together these used 12 vCPU-hours."]}}